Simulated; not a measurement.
{"formula": "CaY2Ge4O12", "space_group": "Cmme", "property": "band gap", "method": {"name": "HSE06, without phonons or spin–orbit coupling, but for the values that name the coupling", "program": "dft", "known_error": "In our tests on crystals other than halides to which it gave 4 to 6 eV, HSE06 missed 14 measured band gaps by 0.4 eV on average, nearly always too narrow, and 28 edges of absorption by as much, either way."}, "structure": {"cell": {"a": 14.159, "b": 14.182, "c": 5.071}, "sites": [["Ca", "4c", 0, 0, 0], ["Y", "4a", 0.25, 0, 0], ["Y", "4e", 0.25, 0.25, 0], ["Ge", "16o", 0.1141, 0.1356, 0.4959], ["O", "8m", 0, 0.1304, 0.6478], ["O", "8n", 0.126, 0.25, 0.336], ["O", "16o", 0.1224, 0.0546, 0.2465], ["O", "16o", 0.1927, 0.1347, 0.7572]], "relaxed_in": "r²SCAN", "starting_structure": "a calculated one from the Materials Project"}, "values": {"band_gap_eV": 5.23, "gap_type": "direct", "valence_top_at": "Γ", "conduction_bottom_at": "Γ", "least_direct_gap_eV": 5.23, "band_gap_with_spin_orbit_eV": 5.24}, "ground_state": {"method": "r²SCAN", "program": "dft", "energy_above_hull_meV_per_atom": 14, "band_gap_eV": 4.1, "magnetic_order": "none"}, "notes_on_the_results": {"notes": ["The gap with spin–orbit coupling is HSE06's, plus the 0.01 eV that the coupling adds to the gap in r²SCAN on this structure."]}, "run_times": {"this_property": ["HSE06 single point with band energies (38 atoms, 12 k-points, bands at 4 k-points): 45 s on 16 vCPUs (AMD EPYC).", "r²SCAN+SOC single point with band energies (38 atoms, 24 k-points, with a search for the band edges over many further k-points): 38 s on 16 vCPUs (AMD EPYC).", "Together these used 22 vCPU-minutes.", "Of these, the runs added for a study of the band edges with spin–orbit coupling (methods run: r²SCAN+SOC) used 10 vCPU-minutes.", "A calculation may also rest on runs that weren't added for it."]}}